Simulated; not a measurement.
{"formula": "MnInTiTe3", "space_group": "P2_1/m", "property": "orbital make-up of the electronic states", "method": {"name": "r²SCAN+rVV10, with Löwdin's projections of the states", "program": "our DFT code", "known_error": "In our tests on 61 crystals, our DFT code and VASP agreed within 0.05 eV on a centre and 1 point on a share nine times in ten, but another choice of orbitals often changes a share by 10 to 60% of itself, and typically moves a centre by 0.1 eV, or by 0.3 for an early metal's d and 0.7 for a metal's p."}, "notes": ["Our DFT code projects the states on free atoms' orbitals, made orthogonal by Löwdin's method, and our own script averages over energy, so counts and shares are approximate.", "A shell's centre is the mean energy of the middle 80% of its filled states, over all its element's atoms, and its marks are the means around their 10% and 90% points. Its count includes its share of the bonds, so a formally empty shell has one too.", "The shares of the highest filled and the lowest empty state are means over any states that are degenerate with them. Those within 0.3 eV can differ, since a flatter band nearby can outweigh that state.", "The rest of the states lies in shells that aren't named, such as most elements' outer s, or in no orbital, as between the atoms. Most metals' empty p shells aren't projected on, so their neighbours' counts and shares take in part of that weight.", "These states are calculated without spin–orbit coupling, which would split In 5p and Te 5p.", "The remaining notes are on the crystal's structure and ground state.", "r²SCAN+rVV10 can choose the wrong magnetic order, or give one to a crystal that really has none."], "caution": "The crystal's structure or ground state is in some doubt; see the notes after the results.", "structure": {"cell": {"a": 4.073, "b": 10.775, "c": 7.662, "beta": 103.91}, "sites": [["Mn", "2e", 0.4873, 0.25, 0.0765], ["In", "2e", 0.2051, 0.25, 0.4816], ["Ti", "2a", 0, 0, 0], ["Te", "2e", 0.8918, 0.25, 0.8462], ["Te", "4f", 0.3678, 0.5424, 0.7353]], "relaxed_in": "r²SCAN+rVV10", "starting_structure": "a calculated one from the Open Quantum Materials Database"}, "values": {"filled_shells": {"Mn 3d": {"electrons_per_atom": 5.5, "centre_eV": -3.26, "lower_mark_eV": -4.4, "upper_mark_eV": -1.3}, "In 5s": {"electrons_per_atom": 1.8, "centre_eV": -3.76, "lower_mark_eV": -6.0, "upper_mark_eV": -0.8}, "In 5p": {"electrons_per_atom": 1.2, "centre_eV": null, "lower_mark_eV": null, "upper_mark_eV": -1.4}, "Ti 3d": {"electrons_per_atom": 2.8, "centre_eV": -1.81, "lower_mark_eV": -4.9, "upper_mark_eV": -0.3}, "Te 5s": {"electrons_per_atom": 1.8, "centre_eV": -11.38, "lower_mark_eV": -12.1, "upper_mark_eV": -8.6}, "Te 5p": {"electrons_per_atom": 4.6, "centre_eV": -2.95, "lower_mark_eV": -5.1, "upper_mark_eV": -1.1}}, "shares_within_0.3_eV_of_the_valence_band_top_percent": {"Ti 3d": 45, "Te 5p": 28, "In 5s": 11, "Mn 3d": 9, "In 5p": 3, "Te 5s": 1, "the rest": 3}, "shares_within_0.3_eV_of_the_conduction_band_bottom_percent": {"Ti 3d": 69, "Te 5p": 10, "Mn 3d": 9, "In 5p": 6, "In 5s": 1, "Te 5s": 1, "the rest": 5}, "shares_of_the_highest_filled_state_percent": {"Te 5p": 59, "In 5s": 21, "Mn 3d": 9, "Ti 3d": 6, "Te 5s": 2, "In 5p": 1, "the rest": 3}, "shares_of_the_lowest_empty_state_percent": {"Ti 3d": 84, "Mn 3d": 5, "Te 5p": 4, "In 5p": 2, "the rest": 4}}, "ground_state": {"method": "r²SCAN+rVV10", "program": "our DFT code", "energy_above_hull_meV_per_atom": 68, "magnetic_order": "antiferromagnetic"}, "notes_on_the_results": {"notes": ["Part of In 5p lies far down, among the s bands, which pull its lower mark down to −11.6 eV, and can pull its centre too, which comes out at −4.80 eV, so neither is given as a value.", "Energies are from the valence-band top, and states are counted down to −12 eV, or −17 for In 5s, In 5p, Ti 3d, Te 5s and Te 5p. A shell may have gaps between its marks, so its centre is a mean and needn't be a level. Weight in a distant band can pull a mark far out, and the centre too.", "The remaining notes are on the crystal's structure and ground state.", "The crystal's relaxation began in space group Cmcm with 12 atoms in the primitive cell, and didn't keep that symmetry.", "The ground state's band edges weren't searched for again with spin–orbit coupling, so its gap with that may be too wide.", "Calculated moments can open a gap as narrow as this crystal's in one that is really a metal, as r²SCAN's do in TaSe₂, though a real gap may also be wider."]}, "run_times": {"this_property": ["Our DFT code, r²SCAN+rVV10 single point with density of states (24 atoms, 48 k-points, 336-point k-mesh for the density of states, spin-polarised): 4.7 min on 16 vCPUs (Intel Xeon)."]}}